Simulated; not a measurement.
{"formula": "Ti3SiC2", "space_group": "P6_3/mmc", "property": "relaxed structure and ground state", "method": {"name": "revPBE+D3", "program": "dft", "in_general": "The crystal is relaxed with density functional theory in a plane-wave PAW code, using revPBE+D3, with spin. That is revPBE, a GGA functional, with the D3(BJ) correction for dispersion forces. DFT starts from a learned potential's guess (PET-MAD or PET-OMat) where that lies near the starting structure, and from the starting structure too where the guess goes far. A few collinear magnetic orders are tried wherever a moment survives, and the relaxation keeps the starting symmetry unless such an order lowers it. All this is at 0 K, for perfectly ordered crystals, without zero-point energy, spin–orbit coupling or a Hubbard U."}, "structure": {"cell": {"a": 3.017, "c": 17.431}, "sites": [["Ti", "2a", 0, 0, 0], ["Ti", "4f", "1/3", "2/3", 0.1361], ["Si", "2b", 0, 0, 0.25], ["C", "4f", "1/3", "2/3", 0.5725]], "relaxed_in": "revPBE+D3", "starting_structure": "a measured one from the Crystallography Open Database", "before_relaxation": {"space_group": "P6_3/mmc", "cell": {"a": 3.058, "c": 17.623}, "sites": [["Ti", "2a", 0, 0, 0], ["Ti", "4f", "1/3", "2/3", 0.1355], ["Si", "2b", 0, 0, 0.25], ["C", "4f", "1/3", "2/3", 0.5722]]}}, "values": {"volume_Å3_per_atom": 11.45, "density_g_per_cm3": 4.73, "formation_energy_eV_per_atom": -0.935, "band_gap_eV": 0.0, "magnetic_order": "none"}, "measured": ["Measured at an unlisted temperature: a = 3.058 Å and c = 17.623 Å (Kisi et al., Journal of Physics and Chemistry of Solids, 1998; COD 9009647). The relaxed volume is 3.7% smaller. In the measured cell, the relaxed fractional coordinates put every atom within 0.02 Å of its measured place."], "notes_on_the_results": {"notes": ["Relaxed Ti₃SiC₂: space group P6_3/mmc, 12 atoms in the primitive cell, 11.45 Å³ per atom, 4.73 g/cm³", "Neighbours: Ti1 has 6 C at 2.15 Å and 12 Ti (6 at 2.94 and 6 at 3.02 Å) [TiC₆ octahedron]. Ti2 has 3 C at 2.06 Å, 3 Si at 2.64 Å and 9 Ti (3 at 2.94 and 6 at 3.02 Å). Si has 6 Ti at 2.64 Å. C has 6 Ti (3 at 2.06 and 3 at 2.15 Å) [CTi₆ octahedron]. The shortest Si–Si distance is 3.02 Å.", "Formation energy: −0.935 eV per atom, from ω-Ti (space group P6/mmm; revPBE+D3 puts this form 19 meV per atom lower than hcp Ti), Si (space group Fd-3m) and graphite (space group P6_3/mmc).", "Magnetism: no moments. No lower state came from starting with parallel spins.", "Band gap (revPBE+D3): none, so it is a metal. The density of states at the Fermi level, averaged over about 0.1 eV, is 0.36 per eV per atom."]}, "run_times": {"this_calculation": ["revPBE+D3 single point, 5 runs (12 atoms): from 4 s (288 k-points, light settings) to 13 s (288 k-points, spin-polarised, light settings) on 4 vCPUs, summing to 41 s.", "revPBE+D3 relaxation (12 atoms, 432 k-points, 7 steps): 41 s on 4 vCPUs (AMD EPYC).", "revPBE+D3 single point with band energies (12 atoms, 507 k-points, bands at 162 k-points): 12 s on 4 vCPUs (AMD EPYC).", "s-dftd3, D3 dispersion energies at several volumes (12 atoms): 1 s on 4 vCPUs (Intel Xeon).", "Together these used 6.3 vCPU-minutes."]}}